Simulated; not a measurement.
{"formula": "Rb2CaH4", "space_group": "I4/mmm", "property": "band gap under pressure", "method": {"name": "r²SCAN, from cells of slightly less and more volume with the shape and atoms relaxed, at 0 K", "program": "dft", "known_error": "In our tests of r²SCAN on nine mostly stiff crystals without moments, the gap's dE/d ln V was on average 1.0 eV from the measured one and its dE/dP 7 meV per GPa, though a soft crystal's error per GPa can be many times that."}, "notes": ["The remaining notes are on the crystal's structure and ground state.", "The gap in r²SCAN is typically 20 to 30% too narrow, by our tests."], "caution": "Some of these results are doubtful; see the notes after them.", "structure": {"cell": {"a": 4.481, "c": 14.778}, "sites": [["Rb", "4e", 0, 0, 0.3524], ["Ca", "2a", 0, 0, 0], ["H", "4c", 0, 0.5, 0], ["H", "4e", 0, 0, 0.1558]], "relaxed_in": "r²SCAN", "starting_structure": "a measured one, of the deuterated compound, from the Crystallography Open Database"}, "values": {"gap_slope_with_pressure_meV_per_GPa": 3.5, "gap_slope_with_log_volume_eV": -0.07, "least_direct_gap_slope_with_log_volume_eV": 0.08, "hydrostatic_bulk_modulus_GPa": 18.9}, "ground_state": {"method": "r²SCAN", "program": "dft", "energy_above_hull_meV_per_atom": 4, "band_gap_eV": 3.77, "magnetic_order": "none"}, "notes_on_the_results": {"notes": ["With 2% less and more volume (steps of 0.02 in ln V), and the shape and atoms relaxed, the pressure changes by +0.39 and −0.37 GPa, which is a bulk modulus of 18.9 GPa. Each 1% of volume changes a by 0.32% and c by 0.36%.", "The r²SCAN gap changes by +1 meV when squeezed and by −2 meV when stretched, so dE/d ln V is −0.07 eV and dE/dP is 3.5 meV per GPa.", "The least direct gap changes by −2 meV when squeezed and by +1 meV when stretched, so its dE/d ln V is 0.08 eV and its dE/dP is −4.4 meV per GPa.", "A slope of under 1 eV in the volume is within the method's error, so even its sign is unsure."]}, "run_times": {"this_property": ["r²SCAN relaxation in a fixed cell, 5 runs (7 atoms, 243 k-points): from 10 s (2 steps) to 14 s (3 steps) on 4 vCPUs (AMD EPYC), summing to 57 s.", "r²SCAN single point with band energies, 3 runs (7 atoms, 75 k-points, bands at 41 k-points): 8 s each on 4 vCPUs (AMD EPYC), summing to 24 s.", "Together these used 5.4 vCPU-minutes."]}}